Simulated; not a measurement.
{"subject": "3C-SiC with Sn on 3.7% of the Si sites (1.8×10²¹ cm⁻³)", "series": ["Dopants on 3.7% of the Si sites of 3C-SiC (1.8×10²¹ cm⁻³)", "Sn on Si in 3C-SiC"], "host": {"name": "3C-SiC", "space_group": "F-43m", "conventional_vectors_ang": {"a": [4.357, 0.0, 0.0], "b": [0.0, 0.0, 4.357], "c": [0.0, -4.357, 0.0]}, "about": "Its lattice was relaxed beforehand in our DFT code, with r²SCAN.", "conduction_edge_at": "X", "valence_edge_at": "Γ"}, "cell": {"about": "One neutral dopant in a periodic cell with the undoped lattice, so the dopants form an ordered array, all of them substitutional, with no pairs, clusters or compensating defects. It doesn't show whether so much can be dissolved, or how much of it would be active in a real sample. In particular, one neutral dopant can't form a negative DX centre by taking another's electron.", "formula": "Si26C27Sn", "nearest_dopants_apart_ang": 9.2, "vectors_ang": [[0.0, 6.535, 6.535], [6.535, 0.0, 6.535], [6.535, 6.535, 0.0]]}, "structure": {"method": "r²SCAN in VASP 6.6.1 (our patched build), on a k-mesh of 3×3×3, through Γ, with our own optimiser. PBEsol first relaxed 6 starts with no symmetry in a cell of 64 atoms: the dopant on its site, with its neighbours moved out or in, with a bond broken in either of two ways, and shaken. r²SCAN then relaxed the lowest few there, each with the symmetry that it nearly had, and the best once more with no symmetry and a bond stretched. The lowest, and up to three others that might be lower at this concentration, were then relaxed in this cell. A form with less symmetry is taken only if it's lower by about 0.03 eV. In r²SCAN, a dopant whose valence differs from the replaced atom's began with a moment, and unless one is given lost it, or was lower without it. A hybrid's own relaxation, which wasn't run, might trap a carrier that this leaves free.", "site": "Si site, beside 4 C", "point_group": "-43m", "keeps_the_site's_symmetry": true, "dopant's_move_ang": 0.0, "bonds_ang": ["C 2.071", "C 2.071", "C 2.071", "C 2.071"], "the_replaced_atom's_bonds_ang": ["C 1.887", "C 1.887", "C 1.887", "C 1.887"], "atoms_near_the_dopant_ang": ["Sn 0.000 0.000 0.000", "C 1.196 -1.196 -1.196", "C 1.196 1.196 1.196", "C -1.196 -1.196 1.196", "C -1.196 1.196 -1.196", "Si 2.200 2.200 0.010", "Si -2.200 -2.200 0.010", "Si 2.200 0.010 2.200", "Si -0.010 -2.200 2.200", "Si -2.200 0.010 -2.200", "Si -0.010 2.200 -2.200", "Si 0.010 2.200 2.200", "Si -2.200 -0.010 2.200", "Si -2.200 2.200 -0.010", "Si 0.010 -2.200 -2.200", "Si 2.200 -0.010 -2.200", "Si 2.200 -2.200 -0.010", "C 3.265 1.088 -1.088", "C -1.088 -3.265 -1.088", "C 3.265 -1.088 1.088", "C 1.088 -3.265 1.088", "C -1.088 -1.088 -3.265", "C 1.088 1.088 -3.265", "C 1.088 -1.088 3.265", "C 1.088 3.265 -1.088", "C -3.265 -1.088 -1.088", "C -1.088 1.088 3.265", "C -1.088 3.265 1.088", "C -3.265 1.088 1.088"]}, "lattice_strain": {"method": "r²SCAN in VASP 6.6.1 (our patched build): the doped cell's stress, less the undoped cell's and corrected for the plane waves' cutoff and the forces left on its atoms, over the host's stiffness. This is the strain that would free the cell, to first order, averaged over the dopant's orientations. It includes the free carriers' own effect. The bands below are at the undoped lattice, and the gap's further change is the undoped host's under this strain, in r²SCAN.", "known_error": "Against measured lattices, for 17 dopants in Si, Ge, diamond, GaAs, GaSb and two oxides, the median error in the strain over the dopants' density was 0.25 Å³, or 9%, with every sign right, which passed our check. In those oxides, Nb's in SrTiO₃ was 1% too large, and Sn's in In₂O₃ 37% too small. It has no layered host.", "mean_linear_strain_percent": 0.605, "linear_strain_over_the_dopants'_density_ang3": 3.38, "gap's_further_change_eV": 0.012}, "bands": {"method": "Each method is a self-consistent run in VASP 6.6.1 (our patched build) on the structure above, with a Gaussian smearing of 0.08 eV and no spin–orbit coupling. Our own script unfolds its orbitals by projecting them on the host's Bloch states. A doped cell's band edge is where most of the weight of the host's edge state has gone, so the dopant's own states may lie in the gap beyond it. Where the dopant splits degenerate states, an edge or valley is the mean of those that fold onto one k-point of the cell. Changes are from the same cell with no dopant, and an edge's own shift is against the mean potential at the cores of the host's atoms beyond the dopant's neighbours. A share on an atom is that of the weight within all the atoms' spheres. Carriers count as free where over half of their orbital (or 35%, if that gives a whole number of them) lies on the host's few states nearest the edge, or nearly all on its nearest dozen, and the edge itself holds some. Two filled orbitals that share one such state evenly count as one. The plane waves reach 430 eV, with the PAW files C_GW, Si_GW and Sn_d. The array folds host states near the conduction edge onto each other, and the dopant's self-consistent potential mixes them. The scattering potential is the root-mean-square matrix element between those that first become nearly level, about 0.89 eV from the edge and 0.96 Å⁻¹ apart, times the cell's volume. Where a second band is nearly level at the same wavevector, the mean includes the element with it too, which may be zero by symmetry. In the Born approximation the rate of scattering between them goes as its square. It isn't a mobility, and says nothing of scattering between other states. It's left out where the dopant mixes them strongly with further levels.", "known_error": "For 11 isovalent dopants in tetrahedral hosts and In₂O₃, HSE06's change of gap, with the lattice free, always had the measured sign, and a median error of 0.02 eV, or 18% (15 to 34% in the meta-GGAs). It missed our check on the differences between one host's dopants. In our tests on F in ZnO and Al in Si, a cutoff of 620 eV with finer grids moved the meta-GGAs' change of gap, Fermi level and mass by at most 1%. For Al in 54 atoms of Si, a finer k-mesh moved HSE06's by 3%, 1% and under 1%. The array's shape matters. For 147 dopants in two shapes of cell, scaled to one concentration, r²SCAN's change of gap differed by a median of 0.012 eV (28% of it), and for one in ten by over 0.04 eV, or more than its own size.", "HSE06, a screened hybrid": {"k_mesh": "2×2×2, through Γ", "spin": "It was run without spin.", "outcome": "It gives no free carriers.", "undoped_gap_eV": 2.224, "gap_change_eV": -0.046, "conduction_edge": {"shift_eV": 0.012, "weight_kept_percent": 98, "on_the_dopant_percent": 4.7}, "valence_edge": {"shift_eV": 0.057, "weight_kept_percent": 88, "on_the_dopant_percent": 5.5, "split_between": [{"shift_eV": -0.55, "weight_percent": 9}, {"shift_eV": 0.057, "weight_percent": 88}]}, "gap_between_the_cell's_filled_and_empty_bands_at_the_k_points_run_eV": 2.178, "conduction_band_at_the_level_that_one_electron_for_each_dopant_would_reach": {"slope_over_the_undoped_band's": 1.0, "at_each_pair_of_k_points": [1.0, 1.0], "with_only_the_seven_nearest_put_down_to_the_array": 0.99, "with_the_array's_own_slowing": 0.99, "weight_kept_percent": 98, "on_the_dopant_percent": 4.0, "mostly_in_its_shell": "d", "on_the_replaced_atom_when_undoped_percent": 2.5}, "scattering_potential_for_electrons_eV_ang3": 4.0}, "r²SCAN, a meta-GGA": {"k_mesh": "6×6×6, through Γ", "spin": "It was run without spin.", "outcome": "It gives no free carriers.", "undoped_gap_eV": 1.72, "gap_change_eV": -0.044, "conduction_edge": {"shift_eV": 0.015, "weight_kept_percent": 98, "on_the_dopant_percent": 4.7}, "valence_edge": {"shift_eV": 0.059, "weight_kept_percent": 88, "on_the_dopant_percent": 5.5, "split_between": [{"shift_eV": -0.526, "weight_percent": 9}, {"shift_eV": 0.059, "weight_percent": 88}]}, "gap_between_the_cell's_filled_and_empty_bands_at_the_k_points_run_eV": 1.677, "conduction_band_at_the_level_that_one_electron_for_each_dopant_would_reach": {"slope_over_the_undoped_band's": 0.99, "at_each_pair_of_k_points": [0.99, 1.0], "with_only_the_seven_nearest_put_down_to_the_array": 0.99, "with_the_array's_own_slowing": 0.99, "weight_kept_percent": 98, "on_the_dopant_percent": 4.0, "mostly_in_its_shell": "d", "on_the_replaced_atom_when_undoped_percent": 2.6}, "scattering_potential_for_electrons_eV_ang3": 3.0}, "TASK, a meta-GGA made for band gaps": {"k_mesh": "6×6×6, through Γ", "spin": "It was run without spin.", "outcome": "It gives no free carriers.", "undoped_gap_eV": 1.99, "gap_change_eV": -0.043, "conduction_edge": {"shift_eV": 0.018, "weight_kept_percent": 98, "on_the_dopant_percent": 4.9}, "valence_edge": {"shift_eV": 0.061, "weight_kept_percent": 88, "on_the_dopant_percent": 5.3, "split_between": [{"shift_eV": -0.559, "weight_percent": 9}, {"shift_eV": 0.061, "weight_percent": 88}]}, "gap_between_the_cell's_filled_and_empty_bands_at_the_k_points_run_eV": 1.947, "conduction_band_at_the_level_that_one_electron_for_each_dopant_would_reach": {"slope_over_the_undoped_band's": 0.99, "at_each_pair_of_k_points": [0.99, 0.99], "with_only_the_seven_nearest_put_down_to_the_array": 0.99, "with_the_array's_own_slowing": 0.98, "weight_kept_percent": 98, "on_the_dopant_percent": 4.2, "mostly_in_its_shell": "d", "on_the_replaced_atom_when_undoped_percent": 2.6}, "scattering_potential_for_electrons_eV_ang3": 4.0}, "LAK, a meta-GGA made for gaps and bonding": {"k_mesh": "6×6×6, through Γ", "spin": "It was run without spin.", "outcome": "It gives no free carriers.", "undoped_gap_eV": 2.132, "gap_change_eV": -0.071, "conduction_edge": {"shift_eV": 0.003, "weight_kept_percent": 98, "on_the_dopant_percent": 4.9}, "valence_edge": {"shift_eV": 0.074, "weight_kept_percent": 86, "on_the_dopant_percent": 6.3, "split_between": [{"shift_eV": -0.512, "weight_percent": 11}, {"shift_eV": 0.074, "weight_percent": 86}]}, "gap_between_the_cell's_filled_and_empty_bands_at_the_k_points_run_eV": 2.061, "conduction_band_at_the_level_that_one_electron_for_each_dopant_would_reach": {"slope_over_the_undoped_band's": 1.0, "at_each_pair_of_k_points": [1.0, 1.0], "with_only_the_seven_nearest_put_down_to_the_array": 1.0, "with_the_array's_own_slowing": 0.99, "weight_kept_percent": 98, "on_the_dopant_percent": 4.2, "mostly_in_its_shell": "d", "on_the_replaced_atom_when_undoped_percent": 2.6}, "scattering_potential_for_electrons_eV_ang3": 6.0}, "agreement": "The methods agree on the number of free carriers. At the undoped lattice the gap narrows in HSE06, r²SCAN, TASK and LAK."}, "run_times": ["PBEsol relaxation of a doped cell in VASP, 6 runs (64 atoms): 137 to 469 s each on 8 vCPUs (AMD EPYC).", "r²SCAN relaxation of a doped cell in VASP, 2 runs (54 to 64 atoms): 341 to 397 s each on 8 vCPUs (AMD EPYC).", "r²SCAN relaxation of a doped cell in VASP (64 atoms): 1,295 s on 16 vCPUs (AMD EPYC).", "r²SCAN stress of the doped cell in VASP (54 atoms): 721 s on 16 vCPUs (AMD EPYC).", "r²SCAN stress of the undoped cell in VASP (54 atoms): 946 s on 16 vCPUs (AMD EPYC).", "r²SCAN bands of the doped cell in VASP (54 atoms): 507 s on 16 vCPUs (AMD EPYC).", "r²SCAN bands of the undoped cell in VASP (54 atoms): 290 s on 32 vCPUs (AMD EPYC).", "TASK bands of the doped cell in VASP (54 atoms): 584 s on 16 vCPUs (AMD EPYC).", "TASK bands of the undoped cell in VASP (54 atoms): 281 s on 32 vCPUs (AMD EPYC).", "LAK bands of the doped cell in VASP (54 atoms): 347 s on 16 vCPUs (AMD EPYC).", "LAK bands of the undoped cell in VASP (54 atoms): 185 s on 32 vCPUs (AMD EPYC).", "HSE06 bands of the doped cell in VASP (54 atoms): 1,125 s on 32 vCPUs (Intel Xeon).", "HSE06 bands of the undoped cell in VASP (54 atoms): 995 s on 32 vCPUs (AMD EPYC)."]}